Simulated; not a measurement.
{"formula": "Zn2Si2As3P", "space_group": "C2", "property": "Bader charges", "method": {"name": "r²SCAN, with Bader's analysis of the density", "program": "our DFT code", "known_error": "In our tests on over 100 crystals, our DFT code's and VASP's mean charges of an element differed by 0.01 e in the median, and by about 0.3 e at most, in perchlorates, where our DFT code's match a calculation with all the electrons."}, "notes": ["A Bader charge is not an oxidation state: in a salt it's usually smaller, and in an alloy it also counts how the atoms share the space.", "Our own script averages the atoms' charges, and gives any maximum of the density on a bond between two like atoms of a non-metal or metalloid to those atoms.", "The remaining notes are on the crystal's structure and ground state.", "The gap in r²SCAN is typically 20 to 30% too narrow, by our tests."], "structure": {"cell": {"a": 12.109, "b": 5.558, "c": 5.537, "beta": 116.83}, "sites": [["Zn", "4c", 0.1212, 0, 0.8622], ["Si", "4c", 0.1232, 0.514, 0.3786], ["As", "2a", 0, 0.2727, 0], ["As", "4c", 0.2499, 0.7599, 0.2612], ["P", "2b", 0, 0.7401, 0.5]], "relaxed_in": "r²SCAN", "starting_structure": "a calculated one from the Materials Project"}, "values": {"mean_charges_e": {"Zn": 0.61, "Si": 1.55, "As": -0.98, "P": -1.36}, "mean_basin_volumes_Å3": {"Zn": 15.2, "Si": 12.2, "As": 28.1, "P": 27.1}}, "ground_state": {"method": "r²SCAN", "program": "our DFT code", "energy_above_hull_meV_per_atom": 4, "magnetic_order": "none"}, "run_times": {"this_property": ["Our DFT code, r²SCAN single point with Bader charges (8 atoms, 245 k-points): 16 s on 4 vCPUs (AMD EPYC)."]}}